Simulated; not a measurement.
{"material": "amorphous SiO₂/largely crystalline HfO₂ with an oxide layer of 75% Mg and 25% Pr", "family": "dipole layers between amorphous silica and largely crystalline hafnia", "design": {"dopant": "Mg", "codopant": "Pr", "share": 25}, "added_cations_1e14_per_cm2": {"Mg": 5.44, "Pr": 1.81}, "method": "Learned potentials made this structure. NEP89 quenched the two films, and PET-MAD relaxed them, and then, with every mass set to 25 u, melted the middle of the stack at 5000 K, held it at 3200 K for 4.5 ps, cooled it to 1400 K in 9 ps and then to 100 K, and relaxed it. r²SCAN in our DFT code at 500 eV (PAW, Γ point, dipole correction) then relaxed it for up to 12 steps, towards 0.12 eV/Å. Atoms tagged 0 stayed where the potentials put them, and those tagged 2 moved as one body. The undoped stacks' and crystalline oxides' values were calculated beforehand in our DFT code, with the same PAW files. A threshold shift is the vacuum step of a blank, which is the same stack with a layer of HfO₂, less this stack's. The learned potential is poor for open 4f shells, so it melted La in place of Pr, and only the DFT relaxation tells the two apart. There Pr is trivalent, with its 4f electrons held in the core, so their levels are left out of the gap.", "check_against_measurements": "This method missed its check: for six elements, differences between mean shifts were 0.32 V off, where 0.25 was allowed and predicting no change gives 0.44. That supports a large change's direction, and not its size. The other quantities are unchecked. No measured shift was compared for Pr.", "limits": "There is no silicon channel, gate metal or fixed charge, and the layer was put at the interface by hand. The potentials have no explicit long-range electrostatics. PET-MAD's energies favour large dipoles more than r²SCAN's do, so it probably exaggerates differences between layers. The slab's free faces can set its gap. The melt's height is fixed by an assumed volume for each oxide, which the added thickness mostly repeats.", "note": "This is one small glass. Its step scatters from glass to glass by 0.6 to 1.2 V, depending on the layer, so only the mean of many is a prediction. A state's shares are as our DFT code divides it among the atoms, and another division would give other shares.", "caution": "Some of these results are doubtful; see the notes after them.", "zero_of_the_shifts": "The blank only adds HfO₂ to HfO₂, which should shift nothing, yet its vacuum step lies 0.26 ± 0.05 V from that of the stack with no layer, for an unknown cause. So the zero of these shifts is unsure by about that much, and those from the blank were mostly more negative than the measured ones.", "threshold_shift_of_all_cells_V": {"mean": -0.412, "standard_error": 0.072, "cells": 128, "mean_from_the_stack_with_no_layer": -0.147}, "r2SCAN": {"vacuum_step_hafnia_less_silica_eV": -1.029, "slab_gap_eV": 4.357, "highest_filled_state_shares": {"O": 0.95, "Si": 0.01, "Hf": 0.03, "Pr": 0.01, "Mg": 0.01}, "lowest_empty_state_shares": {"O": 0.4, "Si": 0.0, "Hf": 0.6, "Pr": 0.0, "Mg": 0.0}, "threshold_shift_V": -0.31, "largest_force_left_eV_per_angstrom": 0.108, "dopants": {"Mg": {"effective_coordination_number": 4.41, "oxygen_bond_angstrom": 2.034, "share_of_its_oxygens_on_Si": 0.71, "share_of_its_oxygens_on_Hf": 0.38}, "Pr": {"effective_coordination_number": 5.23, "oxygen_bond_angstrom": 2.361, "share_of_its_oxygens_on_Si": 0.58, "share_of_its_oxygens_on_Hf": 0.5}}, "Si_O_Si_bridges": 39, "oxygens_on_one_Si": 18, "O_O_bonds": 0}, "structure_from_the_learned_potentials": {"cell_angstrom": [10.5, 10.5, 29.0], "elements": "O Si O O O O Si O O O Si O O O Si O O Si O Si O Si O O O Si O Si Si O Si Si O O O O Si O O O O O Si O O O O O Si Si Si Si O O O O O O O O Si O O Si Si Si O O Si O Si O Hf O O O Hf Hf Hf O O O Hf Hf O O O Hf Hf O O Hf O O O O Hf O O Hf Hf Hf O O O O O O Hf O Hf O O O O O Hf O Hf Hf O Hf O Hf O O O O O O Hf O Hf O O O O O Hf Hf O O O O Pr O O O O O Mg O Mg O O Mg O Mg Mg Mg Pr", "tags": "10101111011001011011101010001011110111000010000100101010010000010110110022222221112212211212111112211222112221112121212121212121221122121211121111111111111111111", "positions_angstrom": [[7.254, 4.038, 12.041], [9.276, 6.598, 9.169], [2.865, 6.755, 14.464], [2.996, 5.014, 5.452], [7.553, 1.036, 11.762], [8.853, 5.741, 13.13], [8.387, 4.143, 13.178], [0.483, 7.077, 13.048], [1.563, 6.036, 7.183], [8.986, 6.701, 10.788], [1.359, 6.216, 14.223], [9.256, 2.443, 7.737], [2.486, 1.594, 9.176], [9.061, 1.243, 14.936], [8.118, 1.306, 7.626], [5.767, 6.459, 13.202], [2.64, 2.026, 13.735], [5.619, 5.34, 8.723], [4.773, 8.886, 13.722], [4.059, 9.655, 10.838], [5.46, 5.156, 10.345], [3.418, 9.474, 7.706], [5.473, 0.068, 10.911], [8.483, 7.932, 8.651], [0.333, 5.126, 11.349], [4.455, 5.193, 6.155], [5.246, 6.572, 5.793], [1.819, 4.564, 6.519], [8.992, 8.626, 16.636], [4.248, 5.209, 7.813], [5.516, 7.94, 12.597], [1.17, 2.258, 9.876], [7.901, 9.236, 17.716], [9.778, 3.264, 12.768], [0.328, 7.123, 9.115], [3.997, 3.638, 15.126], [10.487, 0.511, 15.364], [0.027, 1.175, 10.161], [0.644, 3.569, 9.024], [4.739, 2.2, 7.869], [10.146, 8.079, 6.741], [4.772, 8.794, 7.13], [9.964, 6.302, 12.022], [6.522, 4.073, 8.204], [7.016, 1.912, 6.592], [3.622, 9.763, 9.309], [6.17, 6.789, 8.251], [3.054, 9.945, 15.468], [5.922, 2.996, 7.113], [5.887, 7.631, 6.877], [6.558, 1.236, 10.482], [8.675, 8.676, 7.225], [6.361, 2.178, 16.452], [8.685, 10.321, 7.274], [2.947, 10.142, 11.835], [0.257, 4.085, 6.416], [2.465, 3.141, 7.041], [7.937, 3.85, 14.654], [2.119, 8.528, 7.559], [7.323, 1.287, 9.04], [10.026, 3.853, 7.87], [3.101, 0.407, 6.973], [5.366, 3.873, 5.853], [0.78, 3.917, 12.326], [0.922, 7.451, 7.622], [5.74, 3.954, 11.439], [6.998, 8.652, 12.653], [9.201, 5.213, 8.27], [4.104, 2.656, 13.823], [5.691, 2.591, 10.594], [3.167, 1.871, 7.721], [7.318, 8.254, 6.387], [9.726, 2.502, 22.018], [8.372, 9.506, 23.479], [3.121, 6.001, 23.489], [8.371, 6.001, 23.48], [9.739, 6.0, 22.012], [7.07, 4.249, 23.118], [9.739, 9.503, 22.01], [9.231, 5.922, 19.765], [6.938, 2.567, 19.733], [0.827, 1.575, 16.246], [1.824, 7.751, 23.119], [7.076, 7.752, 23.11], [3.984, 7.832, 17.807], [8.313, 0.766, 21.528], [5.922, 2.504, 23.547], [8.261, 2.587, 16.233], [8.424, 7.919, 19.403], [3.063, 4.244, 21.538], [4.662, 3.816, 12.678], [1.817, 0.754, 23.126], [0.588, 10.486, 13.96], [4.303, 9.37, 19.889], [6.604, 7.188, 18.679], [6.977, 9.356, 19.996], [5.762, 9.068, 18.338], [0.669, 2.502, 23.548], [5.592, 4.249, 21.734], [5.514, 2.734, 18.21], [2.683, 4.15, 19.324], [4.487, 6.002, 22.016], [0.343, 4.249, 21.735], [5.931, 6.007, 23.538], [1.998, 9.727, 19.035], [9.214, 4.149, 17.47], [3.075, 7.754, 21.534], [5.591, 0.756, 21.734], [4.475, 2.503, 22.025], [10.151, 9.782, 16.417], [3.443, 0.77, 19.326], [4.082, 4.217, 17.89], [5.932, 9.5, 23.54], [5.721, 0.642, 18.679], [5.602, 7.753, 21.722], [1.931, 2.207, 19.443], [7.07, 0.754, 23.117], [4.286, 2.623, 19.924], [4.486, 9.503, 22.018], [4.069, 8.319, 15.547], [3.113, 2.505, 23.507], [2.763, 7.846, 19.437], [8.314, 4.243, 21.53], [8.335, 4.046, 19.395], [0.68, 6.005, 23.542], [9.529, 9.63, 19.875], [3.12, 9.505, 23.49], [1.553, 6.242, 19.007], [0.343, 0.756, 21.735], [3.062, 0.765, 21.539], [5.205, 5.938, 17.919], [6.648, 4.504, 18.192], [1.818, 4.249, 23.125], [8.363, 2.504, 23.498], [5.525, 9.467, 16.379], [0.354, 7.752, 21.725], [9.554, 2.523, 19.938], [8.326, 7.754, 21.525], [7.694, 0.683, 19.538], [0.19, 5.6, 17.528], [9.657, 7.5, 17.676], [0.679, 9.499, 23.541], [0.589, 6.102, 15.644], [1.518, 4.093, 17.607], [9.8, 0.744, 12.188], [5.157, 1.396, 13.976], [4.089, 6.029, 19.805], [1.53, 2.842, 11.404], [4.674, 8.155, 11.219], [1.454, 4.66, 13.598], [7.578, 7.172, 13.915], [8.579, 1.367, 17.825], [4.824, 0.752, 15.916], [8.423, 8.02, 15.319], [3.727, 1.574, 17.426], [6.169, 0.011, 12.962], [5.156, 6.412, 15.998], [2.568, 0.075, 13.661], [2.458, 2.81, 16.277], [4.522, 5.415, 14.404], [0.293, 0.86, 18.554]]}, "structure_after_r2SCAN": {"cell_angstrom": [10.5, 10.5, 29.0], "elements": "O Si O O O O Si O O O Si O O O Si O O Si O Si O Si O O O Si O Si Si O Si Si O O O O Si O O O O O Si O O O O O Si Si Si Si O O O O O O O O Si O O Si Si Si O O Si O Si O Hf O O O Hf Hf Hf O O O Hf Hf O O O Hf Hf O O Hf O O O O Hf O O Hf Hf Hf O O O O O O Hf O Hf O O O O O Hf O Hf Hf O Hf O Hf O O O O O O Hf O Hf O O O O O Hf Hf O O O O Pr O O O O O Mg O Mg O O Mg O Mg Mg Mg Pr", "tags": "10101111011001011011101010001011110111000010000100101010010000010110110022222221112212211212111112211222112221112121212121212121221122121211121111111111111111111", "positions_angstrom": [[7.342, 4.04, 11.878], [9.276, 6.598, 9.169], [2.995, 6.755, 14.277], [2.996, 5.014, 5.452], [7.524, 1.092, 11.759], [8.965, 5.697, 13.072], [8.444, 4.121, 13.046], [0.598, 7.081, 12.907], [1.563, 6.036, 7.183], [9.015, 6.701, 10.78], [1.474, 6.235, 14.087], [9.256, 2.443, 7.737], [2.486, 1.594, 9.176], [9.082, 1.207, 14.71], [8.118, 1.306, 7.626], [5.919, 6.425, 12.985], [2.744, 2.134, 13.87], [5.619, 5.34, 8.723], [4.984, 8.861, 13.555], [4.119, 9.634, 10.807], [5.464, 5.181, 10.326], [3.418, 9.474, 7.706], [5.519, 0.046, 10.854], [8.483, 7.932, 8.651], [0.373, 5.082, 11.268], [4.455, 5.193, 6.155], [5.246, 6.572, 5.793], [1.819, 4.564, 6.519], [9.123, 8.676, 16.397], [4.248, 5.209, 7.813], [5.686, 7.914, 12.398], [1.174, 2.252, 9.869], [7.998, 9.253, 17.451], [9.822, 3.217, 12.674], [0.328, 7.123, 9.115], [4.234, 3.72, 15.061], [10.533, 0.563, 15.184], [0.026, 1.177, 10.128], [0.644, 3.569, 9.024], [4.739, 2.2, 7.869], [10.146, 8.079, 6.741], [4.772, 8.794, 7.13], [10.046, 6.276, 11.954], [6.522, 4.073, 8.204], [7.016, 1.912, 6.592], [3.622, 9.763, 9.309], [6.17, 6.789, 8.251], [3.163, 9.952, 15.286], [5.922, 2.996, 7.113], [5.887, 7.631, 6.877], [6.548, 1.25, 10.466], [8.675, 8.676, 7.225], [6.482, 2.16, 16.249], [8.685, 10.321, 7.274], [3.044, 10.128, 11.83], [0.257, 4.085, 6.416], [2.465, 3.141, 7.041], [7.922, 3.844, 14.496], [2.119, 8.528, 7.559], [7.323, 1.287, 9.04], [10.026, 3.853, 7.87], [3.101, 0.407, 6.973], [5.366, 3.873, 5.853], [0.822, 3.888, 12.264], [0.922, 7.451, 7.622], [5.795, 3.966, 11.371], [7.163, 8.629, 12.442], [9.201, 5.213, 8.27], [4.246, 2.718, 13.787], [5.673, 2.598, 10.545], [3.167, 1.871, 7.721], [7.318, 8.254, 6.387], [9.859, 2.558, 21.749], [8.504, 9.562, 23.209], [3.254, 6.058, 23.219], [8.504, 6.057, 23.21], [9.872, 6.057, 21.742], [7.202, 4.305, 22.848], [9.872, 9.559, 21.74], [9.39, 5.952, 19.473], [7.042, 2.624, 19.469], [0.806, 1.678, 16.055], [1.957, 7.807, 22.849], [7.209, 7.808, 22.84], [4.105, 7.853, 17.538], [8.446, 0.822, 21.259], [6.054, 2.56, 23.277], [8.363, 2.583, 16.041], [8.548, 7.966, 19.146], [3.196, 4.3, 21.268], [4.726, 3.853, 12.606], [1.949, 0.81, 22.856], [0.672, 10.567, 13.792], [4.425, 9.405, 19.626], [6.74, 7.218, 18.461], [7.101, 9.4, 19.743], [5.887, 9.103, 18.092], [0.802, 2.558, 23.278], [5.725, 4.305, 21.464], [5.607, 2.796, 17.952], [2.794, 4.183, 19.074], [4.62, 6.058, 21.746], [0.476, 4.305, 21.466], [6.064, 6.063, 23.269], [2.124, 9.773, 18.771], [9.334, 4.156, 17.229], [3.208, 7.81, 21.264], [5.724, 0.812, 21.464], [4.607, 2.559, 21.755], [10.291, 9.83, 16.245], [3.554, 0.813, 19.068], [4.206, 4.304, 17.68], [6.065, 9.556, 23.27], [5.812, 0.682, 18.429], [5.734, 7.81, 21.452], [2.049, 2.248, 19.198], [7.202, 0.811, 22.848], [4.403, 2.668, 19.666], [4.619, 9.56, 21.748], [4.176, 8.333, 15.346], [3.245, 2.561, 23.237], [2.894, 7.887, 19.185], [8.446, 4.299, 21.26], [8.445, 4.083, 19.135], [0.812, 6.061, 23.273], [9.652, 9.691, 19.602], [3.253, 9.561, 23.22], [1.68, 6.283, 18.799], [0.476, 0.812, 21.465], [3.194, 0.822, 21.27], [5.353, 5.986, 17.673], [6.782, 4.537, 17.906], [1.951, 4.305, 22.855], [8.496, 2.56, 23.228], [5.645, 9.498, 16.148], [0.486, 7.809, 21.456], [9.678, 2.571, 19.669], [8.459, 7.81, 21.255], [7.782, 0.736, 19.296], [0.293, 5.624, 17.365], [9.753, 7.533, 17.421], [0.812, 9.555, 23.272], [0.712, 6.186, 15.5], [1.633, 4.142, 17.368], [9.716, 0.652, 12.11], [5.227, 1.41, 13.838], [4.239, 6.124, 19.559], [1.606, 2.81, 11.38], [4.756, 8.126, 11.083], [1.506, 4.655, 13.517], [7.663, 7.149, 13.797], [8.695, 1.362, 17.598], [4.918, 0.765, 15.759], [8.613, 8.148, 15.021], [3.81, 1.643, 17.179], [6.231, -0.035, 12.918], [5.376, 6.49, 15.754], [2.624, 0.198, 13.573], [2.506, 2.829, 15.965], [4.679, 5.448, 14.23], [0.402, 0.895, 18.346]]}, "notes_on_the_results": {"known_limit": "Where our DFT code holds a lanthanide's 4f shell in the core, it uses pslibrary's PAW files with an added f projector. That projector was set by agreement with VASP, so a repeat in VASP isn't wholly independent. "}, "run_times": ["melt and quench of 2 cells with the learned potential PET-MAD, 64 runs (161 atoms): 2,188 to 4,863 s each on 4 vCPUs (AMD EPYC, Intel Xeon).", "r²SCAN relaxation in our DFT code, 128 runs (161 atoms): 121 to 919 s each on 16 vCPUs (AMD EPYC, Intel Xeon).", "HSE06 single point in our DFT code, 4 runs (161 atoms): 596 to 662 s each on 16 vCPUs (AMD EPYC)."]}